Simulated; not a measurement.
{"series": "Permittivity and gap: a (hkl) superlattice of anatase TiO₂ and HfO₂, with 1 and 1 planes of cations in turn, stress-free", "what_changes": "the layers' plane", "about": "These values are gathered from the members' own records, and the series may have further members that aren't given here. A pair of members is compared in the methods that have both. The methods disagree on it if two put it in opposite orders, each by more than any stated margin, and it's otherwise too close to tell if one is within that margin. Signs are counted likewise. A percentage is null where the mean size is within the margin. Agreement between methods doesn't show that they're right.", "quantities": [{"quantity": "1000 over the static permittivity normal to the layers", "methods_and_checks": ["DFT in VASP at 0 K, in small ordered cells, from structures that the learned potential PET-MAD proposed. Each functional has its own relaxations. A ferroelectric cell's permittivity is that of one frozen domain. So a dopant or strain that makes it more polar can lower it here, and yet raise it at room temperature, by bringing the Curie point nearer. No such permittivity has a check against measurements. Of the checks against measurements that bear on such cells, r²SCAN+rVV10 passed 1 and missed 2, as the members' records say. None was of a superlattice."], "members": [{"member": "(001)", "note": "By formal charges, its ions' shifts give a polarisation in µC/cm² of 9.9 in r²SCAN+rVV10, 11 in PBEsol and 8.7 in the LDA. Its own record lists a doubt.", "r²SCAN+rVV10": 43.9, "PBEsol": 42.4, "LDA": 45.7}, {"member": "(100)", "r²SCAN+rVV10": 44.5, "PBEsol": 44.8, "LDA": 37.9}], "agreement": {"margin": 0.5, "all methods": {"on_each_member's_sign": {"agree": 2, "disagree": 0}, "on_each_pair's_order": {"agree": 0, "disagree": 1}}, "PBEsol against r²SCAN+rVV10": {"on_each_member's_sign": {"agree": 2, "disagree": 0}, "on_each_pair's_order": {"agree": 1, "disagree": 0}, "mean_difference": -0.6, "mean_absolute_difference_as_percent_of_the_mean_size": 2.0, "mean_absolute_difference_in_changes_between_members_as_percent_of_their_mean_size": 300.0}, "LDA against r²SCAN+rVV10": {"on_each_member's_sign": {"agree": 2, "disagree": 0}, "on_each_pair's_order": {"agree": 0, "disagree": 1}, "mean_difference": -2.4, "mean_absolute_difference_as_percent_of_the_mean_size": 9.5, "mean_absolute_difference_in_changes_between_members_as_percent_of_their_mean_size": 1400.0}}}, {"quantity": "1000 over the mean static permittivity", "methods_and_checks": ["DFT in VASP at 0 K, in small ordered cells, from structures that the learned potential PET-MAD proposed. Each functional has its own relaxations. A ferroelectric cell's permittivity is that of one frozen domain. So a dopant or strain that makes it more polar can lower it here, and yet raise it at room temperature, by bringing the Curie point nearer. No such permittivity has a check against measurements. Of the checks against measurements that bear on such cells, r²SCAN+rVV10 passed 1 and missed 2, as the members' records say. None was of a superlattice."], "members": [{"member": "(001)", "note": "By formal charges, its ions' shifts give a polarisation in µC/cm² of 9.9 in r²SCAN+rVV10, 11 in PBEsol and 8.7 in the LDA. Its own record lists a doubt.", "r²SCAN+rVV10": 23.8, "PBEsol": 26.7, "LDA": 20.6}, {"member": "(100)", "r²SCAN+rVV10": 35.1, "PBEsol": 32.6, "LDA": 35.1}], "agreement": {"margin": 0.5, "all methods": {"on_each_member's_sign": {"agree": 2, "disagree": 0}, "on_each_pair's_order": {"agree": 1, "disagree": 0}}, "PBEsol against r²SCAN+rVV10": {"on_each_member's_sign": {"agree": 2, "disagree": 0}, "on_each_pair's_order": {"agree": 1, "disagree": 0}, "mean_difference": 0.2, "mean_absolute_difference_as_percent_of_the_mean_size": 9.2, "mean_absolute_difference_in_changes_between_members_as_percent_of_their_mean_size": 47.8}, "LDA against r²SCAN+rVV10": {"on_each_member's_sign": {"agree": 2, "disagree": 0}, "on_each_pair's_order": {"agree": 1, "disagree": 0}, "mean_difference": -1.6, "mean_absolute_difference_as_percent_of_the_mean_size": 5.4, "mean_absolute_difference_in_changes_between_members_as_percent_of_their_mean_size": 28.3}}}, {"quantity": "the permittivity between fields of ±1 MV/cm normal to the layers", "methods_and_checks": ["DFT in VASP at 0 K, in small ordered cells, from structures that the learned potential PET-MAD proposed. Each functional has its own relaxations. Of the checks against measurements that bear on such cells, r²SCAN+rVV10 passed none and missed 1, as the members' records say. None was of a superlattice."], "members": [{"member": "(001)", "note": "Its own record lists a doubt.", "r²SCAN+rVV10": 22.9, "PBEsol": 23.6, "LDA": 22.2}, {"member": "(100)", "r²SCAN+rVV10": 22.6, "PBEsol": 22.4, "LDA": 26.8}], "agreement": {"margin": 0.7, "all methods": {"on_each_member's_sign": {"agree": 2, "disagree": 0}, "on_each_pair's_order": {"agree": 0, "disagree": 1}}, "PBEsol against r²SCAN+rVV10": {"on_each_member's_sign": {"agree": 2, "disagree": 0}, "on_each_pair's_order": {"agree": 0, "disagree": 0, "too_close_to_tell": 1}, "mean_difference": 0.25, "mean_absolute_difference_as_percent_of_the_mean_size": 2.0, "mean_absolute_difference_in_changes_between_members_as_percent_of_their_mean_size": null}, "LDA against r²SCAN+rVV10": {"on_each_member's_sign": {"agree": 2, "disagree": 0}, "on_each_pair's_order": {"agree": 0, "disagree": 0, "too_close_to_tell": 1}, "mean_difference": 1.75, "mean_absolute_difference_as_percent_of_the_mean_size": 10.8, "mean_absolute_difference_in_changes_between_members_as_percent_of_their_mean_size": null}}}, {"quantity": "the gap, in eV", "methods_and_checks": ["DFT in VASP at 0 K, in small ordered cells, from structures that the learned potential PET-MAD proposed. Each functional has its own relaxations, but for the hybrids and any G₀W₀, which are on the r²SCAN+rVV10 structures. Of the checks against measurements that bear on such cells, HSE06 passed 1 and missed none, as the members' records say. None was of a superlattice."], "members": [{"member": "(001)", "note": "Its own record lists a doubt.", "r²SCAN+rVV10": 2.89, "PBEsol": 2.56, "LDA": 2.44, "HSE06": 4.07, "dielectric-dependent hybrid": 4.29}, {"member": "(100)", "r²SCAN+rVV10": 2.91, "PBEsol": 2.55, "LDA": 2.46, "HSE06": 4.08, "dielectric-dependent hybrid": 4.32}], "agreement": {"margin": 0.02, "all methods": {"on_each_member's_sign": {"agree": 2, "disagree": 0}, "on_each_pair's_order": {"agree": 0, "disagree": 0, "too_close_to_tell": 1}}, "PBEsol against r²SCAN+rVV10": {"on_each_member's_sign": {"agree": 2, "disagree": 0}, "on_each_pair's_order": {"agree": 0, "disagree": 0, "too_close_to_tell": 1}, "mean_difference": -0.345, "mean_absolute_difference_as_percent_of_the_mean_size": 11.9, "mean_absolute_difference_in_changes_between_members_as_percent_of_their_mean_size": 150.0}, "LDA against r²SCAN+rVV10": {"on_each_member's_sign": {"agree": 2, "disagree": 0}, "on_each_pair's_order": {"agree": 0, "disagree": 0, "too_close_to_tell": 1}, "mean_difference": -0.45, "mean_absolute_difference_as_percent_of_the_mean_size": 15.5, "mean_absolute_difference_in_changes_between_members_as_percent_of_their_mean_size": 0.0}, "HSE06 against r²SCAN+rVV10": {"on_each_member's_sign": {"agree": 2, "disagree": 0}, "on_each_pair's_order": {"agree": 0, "disagree": 0, "too_close_to_tell": 1}, "mean_difference": 1.18, "mean_absolute_difference_as_percent_of_the_mean_size": 40.5, "mean_absolute_difference_in_changes_between_members_as_percent_of_their_mean_size": 50.0}, "dielectric-dependent hybrid against r²SCAN+rVV10": {"on_each_member's_sign": {"agree": 2, "disagree": 0}, "on_each_pair's_order": {"agree": 0, "disagree": 0, "too_close_to_tell": 1}, "mean_difference": 1.41, "mean_absolute_difference_as_percent_of_the_mean_size": 48.4, "mean_absolute_difference_in_changes_between_members_as_percent_of_their_mean_size": 50.0}}}]}